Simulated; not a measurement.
{"formula": "Ti2Ga3", "space_group": "Fdd2", "property": "Bader charges", "method": {"name": "r²SCAN, with Bader's analysis of the density", "program": "our DFT code", "known_error": "In our tests on over 100 crystals, our DFT code's and VASP's mean charges of an element differed by 0.01 e in the median, and by about 0.3 e at most, in perchlorates, where our DFT code's match a calculation with all the electrons."}, "notes": ["A Bader charge is not an oxidation state: in a salt it's usually smaller, and in an alloy it also counts how the atoms share the space.", "Our own script averages the atoms' charges, and gives any maximum of the density on a bond between two like atoms of a non-metal or metalloid to those atoms.", "Electrons between the atoms, as in an electride, count as an atom's unless the density has a maximum there."], "values": {"mean_charges_e": {"Ti": 1.17, "Ga": -0.78}, "mean_basin_volumes_Å3": {"Ti": 11.7, "Ga": 18.2}}, "structure": {"cell": {"a": 9.095, "b": 13.013, "c": 5.257}, "sites": [["Ti", "16b", 0.061, 0.1973, 0], ["Ga", "8a", 0, 0, 0.1092], ["Ga", "16b", 0.0651, 0.1115, 0.5154]], "relaxed_in": "r²SCAN", "starting_structure": "a calculated one from the Alexandria database"}, "ground_state": {"method": "r²SCAN", "program": "our DFT code", "energy_above_hull_meV_per_atom": 8, "magnetic_order": "none"}, "notes_on_the_results": {"notes": ["The remaining notes are on the crystal's structure and ground state.", "The crystal lies 8 meV per atom above another structure of this formula, a measured one (COD 1522704) in space group P4/m."]}, "run_times": {"this_property": ["Our DFT code, r²SCAN single point with Bader charges (10 atoms, 576 k-points): 43 s on 4 vCPUs (AMD EPYC)."]}}